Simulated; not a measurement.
{"formula": "Tl3PbPu2S6", "space_group": "C2/m", "property": "band gap", "method": {"name": "HSE06, without phonons or spin–orbit coupling", "program": "The DFT code, with its own PAW data", "known_error": "We have no test on such magnets, and in our tests on four magnetic dioxides of actinides HSE06 missed the measured gap by 0.3 eV on average."}, "notes": ["Spin–orbit coupling, which is left out, may narrow or close this gap.", "In our tests on 186 insulators with lead, it took 0.3 eV off the gap in the median, and up to 1.4.", "HSE06 with spin–orbit coupling isn't set up here for magnets.", "The remaining notes are on the crystal's structure and ground state.", "A partly filled 5f shell has several states in r²SCAN, and a calculation can end in one that is up to 0.1 eV per atom above the lowest, with another gap and another ranking of the magnetic orders.", "r²SCAN puts the filled 5f levels of plutonium too high and the empty ones too low, which can close a gap, and then makes its magnetic order unreliable.", "r²SCAN+rVV10 can give a metal moments that are too large, or that the real one lacks, and can choose the wrong order."], "caution": "The crystal's structure or ground state is in some doubt; see the notes after the results.", "values": {"band_gap_eV": 0.98, "gap_type": null, "least_direct_gap_eV": null, "band_gap_with_spin_orbit_eV": null}, "structure": {"cell": {"a": 7.175, "b": 12.303, "c": 7.683, "beta": 107.68}, "sites": [["Tl", "2a", 0, 0, 0], ["Tl", "4g", 0, 0.3404, 0], ["Pb", "2d", 0, 0.5, 0.5], ["Pu", "4h", 0, 0.1672, 0.5], ["S", "4i", 0.21, 0, 0.6987], ["S", "8j", 0.2483, 0.3214, 0.7087]], "relaxed_in": "r²SCAN+rVV10", "starting_structure": "a calculated one from the Alexandria database"}, "ground_state": {"method": "r²SCAN+rVV10", "program": "dft", "energy_above_hull_meV_per_atom": 0, "band_gap_eV": null, "band_gap_with_spin_orbit_eV": null, "magnetic_order": "ferromagnetic", "kind_of_order_is_decided_in_this_method": false}, "notes_on_the_results": {"notes": ["By itself the majority spin has a gap of 1.01 eV, and the minority spin one of 2.30.", "The band edges were sought over the whole zone, but the least direct gap wasn't.", "HSE06's state is the lowest that the DFT code found in a search among other orbitals, spin states and valences, in the ground state's cell and magnetic order.", "It lies 4.6 meV per atom below the state that HSE06 reaches without a search, which over the whole zone has no gap, or one under 0.05 eV.", "Atoms of Pu whose moments are alike in size in r²SCAN+rVV10, at about 4.39 μB, have from 4.36 to 4.78 μB in it.", "Its electrons have less symmetry than the structure, which wasn't relaxed in that state.", "A distortion would probably widen the gap.", "The search can miss a lower state, and doesn't try orders of the charges or orbitals that need a larger cell.", "The gap is from a k-mesh of 48 points, and changes by under 1% on one of 144.", "The structure was relaxed as a metal's, since r²SCAN+rVV10 leaves it no gap.", "The remaining notes are on the crystal's structure and ground state.", "The ground state's moments on plutonium are the spins alone, without the orbital moments that spin–orbit coupling brings. The real moments on plutonium, and their order, may be quite different, or they may vanish.", "The magnetic order is undecided, since the lowest states are too close to rank with confidence.", "A distortion to a lower symmetry shifts atoms by up to 0.03 Å, which is averaged out in the structure that is given."]}, "run_times": {"this_property": ["HSE06 single point (12 atoms, 48 k-points, spin-polarised): 2.4 min on 16 vCPUs (Intel Xeon).", "HSE06 search for a lower state of the electrons (12 atoms, 48 k-points, spin-polarised): 39 min on 16 vCPUs (Intel Xeon).", "HSE06 single point with a search for the band edges (12 atoms, 48 k-points, spin-polarised): 98 s on 16 vCPUs (Intel Xeon).", "HSE06 single point with a search for the band edges, on a denser k-mesh (12 atoms, 144 k-points, spin-polarised): 4.5 min on 16 vCPUs (Intel Xeon).", "HSE06 single point, repeated for the band edges of the state without a search (12 atoms, 48 k-points, spin-polarised): 1.7 min on 16 vCPUs (Intel Xeon).", "HSE06 single point for the band edges of the state without a search (12 atoms, 48 k-points, spin-polarised): 51 s on 16 vCPUs (Intel Xeon).", "Together these used 13 vCPU-hours."]}}